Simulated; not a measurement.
{"formula": "NiSbO2Cl", "space_group": "P2_1/m", "property": "magnetic ground state among collinear orders", "method": {"name": "r²SCAN+U+rVV10 (U = 2.4 eV on Ni)", "program": "dft", "known_error": "On oxides and halides with a U in our tests, it told rightly whether a magnet has a net moment or is an antiferromagnet in 158 of 184, missed measured ordered moments by 0.3 μB on average, and gave an order to 10 of 11 that really have none. Its competing phases and elements may have used any of our builds. Put on one zero, their energies agreed within 0.13 meV per atom in nine of ten, but about one magnetic run in fifty ended in another state."}, "notes": ["The moments are spins alone, and a site's is that within a sphere whose radius is about 0.4 of its atom's shortest bond.", "A label such as O1 counts that element's sites, in the structure's order.", "The values with spin–orbit coupling rest on a further run, with no atom moved and the spins started along c. All the others leave it out.", "In our tests on oxides of divalent Mn or Ni, the gap in r²SCAN with a U was mostly too narrow, by up to 1.8 eV."], "caution": "Some of these results are doubtful; see the notes after them.", "structure": {"cell": {"a": 5.42, "b": 4.043, "c": 7.142, "beta": 86.09}, "sites": [["Ni", "2e", 0.073, 0.25, 0.1289], ["Sb", "2e", 0.2193, 0.25, 0.6036], ["O", "2e", 0.0144, 0.25, 0.8505], ["O", "2e", 0.9421, 0.25, 0.4062], ["Cl", "2e", 0.4871, 0.25, 0.1779]], "relaxed_in": "r²SCAN+U+rVV10 (U = 2.4 eV on Ni)", "starting_structure": "a calculated one from the Alexandria database"}, "values": {"magnetic_order": "antiferromagnetic", "kind_of_order_is_decided_in_this_method": true, "net_moment_μB_per_formula_unit": 0.0, "site_moments_μB": {"Ni": [1.67, -1.67], "O1": [0.03, -0.03], "O2": [0.03, -0.03], "Cl": [0.04, -0.04]}, "with_spin_orbit": {"sizes_of_spin_moments_μB": {"Ni": 1.67}}, "without_it_on_the_same_k_points": {"sizes_of_spin_moments_μB": {"Ni": 1.67}}, "list_of_orders": [{"order": "the ground state's order (spins opposed in half of the Ni–Ni pairs at 2.89 Å, all at 4.03 Å, half at 5.27 Å, all at 5.48 Å and all at 7.15 Å)", "energy_meV_per_magnetic_atom": -9.9}, {"order": "spins opposed in half of the Ni–Ni pairs at 2.89 Å, all at 4.03 Å, half at 5.27 Å, all at 5.48 Å and none at 7.15 Å", "energy_meV_per_magnetic_atom": -9.5}, {"order": "spins opposed in none of the Ni–Ni pairs at 2.89 Å, none at 4.03 Å, all at 5.27 Å, all at 5.48 Å and all at 7.15 Å", "energy_meV_per_magnetic_atom": -6.5}, {"order": "spins opposed in none of the Ni–Ni pairs at 2.89 Å, none at 4.03 Å, all at 5.27 Å, all at 5.48 Å and none at 7.15 Å", "energy_meV_per_magnetic_atom": -6.2}, {"order": "parallel spins", "energy_meV_per_magnetic_atom": 0}]}, "ground_state": {"method": "r²SCAN+U+rVV10", "program": "dft", "energy_above_hull_meV_per_atom": 77}, "notes_on_the_results": {"notes": ["By their coarse meshes of k-points, the list's energies can be several meV off.", "Spins are opposed in half of the Ni–Ni pairs at 2.88 Å and in all at 4.04 Å. The spins form alternating (111) layers, 3.0 Å apart. The pairs that O bridges at over 140° are Ni–O–Ni at 4.04 Å (153°), all opposed.", "This is the lowest state found from 19 collinear starts. The list's distances and energies, per Ni, are from rougher runs with fewer k-points, on the structure relaxed from parallel spins. With the two compared states relaxed and with the full k-points, this state lies 11.4 meV per Ni below parallel spins. The list leaves out further states, from −6.0 up."]}}